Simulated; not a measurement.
{"formula": "Th(AsO4)Br", "space_group": "C2/m", "property": "refractive index and optical absorption", "method": {"name": "r²SCAN by independent particles, moved to HSE06's gap, without excitons, local fields, phonons or spin–orbit coupling", "program": "dft", "known_error": "In our tests on 54 crystals with direct gaps over 1.2 eV, it missed the refractive index measured below the gap by 3% on average, while Abbe numbers were about a quarter too high, and absorption near the edge was often only half the measured."}, "notes": ["Local fields, which are strong in a molecule or a molecular ion, would lower the index most along its bonds, and can halve the birefringence.", "The remaining notes are on the crystal's structure and ground state.", "The gap in r²SCAN is typically 20 to 30% too narrow, by our tests."], "structure": {"cell": {"a": 10.423, "b": 7.156, "c": 6.86, "beta": 104.85}, "sites": [["Th", "4i", 0.2437, 0, 0.1475], ["As", "4i", 0.3656, 0, 0.7356], ["O", "4i", 0.2913, 0, 0.4898], ["O", "4i", 0.4701, 0, 0.2223], ["O", "8j", 0.1893, 0.3199, 0.1425], ["Br", "4i", 0.0211, 0, 0.7568]], "relaxed_in": "r²SCAN", "starting_structure": "a calculated one from the Alexandria database"}, "values": {"refractive_index_at_long_wavelengths": 1.88, "electronic_permittivity": 3.55, "refractive_index_at_589_nm": 1.92, "refractive_index_at_589_nm_by_polarisation": {"along b": 1.83, "along c": 1.94, "perpendicular to the bc plane": 1.99}, "birefringence_at_long_wavelengths": 0.142, "birefringence_at_589_nm": 0.157, "abbe_number": 37, "onset_of_direct_absorption_at_1_per_μm_eV": 5.06, "onset_above_band_gap_eV": 0.61, "onset_of_direct_absorption_at_10_per_μm_eV": 5.42, "direct_absorption_at_589_nm_per_μm": 0, "efficiency_of_an_ideal_solar_cell_0.5_μm_thick_by_direct_absorption_percent": 0.0}, "ground_state": {"method": "r²SCAN", "program": "dft", "energy_above_hull_meV_per_atom": 0, "magnetic_order": "none"}, "notes_on_the_results": {"notes": ["Every transition is moved up by 0.95 eV, which makes the least direct gap 4.44 eV, as in HSE06. That is also its band gap.", "The transition across r²SCAN's least direct gap, at Γ, is weak: its Kane energy 2|p|²/m is 0.23 eV, as a mean over polarisations. The first transition at that point whose mean Kane energy is 1 eV or more lies 0.84 eV higher.", "Direct absorption that is under 1 per μm, but can still matter in a thick piece, begins at the least direct gap of 4.44 eV.", "Some polarisation reaches 1 per μm at 4.46 eV, and at 5.17 eV all of them do, a spread of 0.71 eV. The first polarisation lies nearly perpendicular to the ab plane and the last along b, 90° apart. In between, the strongest absorption falls back to 1.3 per μm, at 4.96 eV.", "Up to 11 eV, the mean ε₂, smoothed by 0.1 eV, has a peak of 5.1 at 8.7 eV.", "The onsets share the error of HSE06's gap. In our tests on crystals other than halides to which it gave 4 to 6 eV, HSE06 missed 14 measured band gaps by 0.4 eV on average, nearly always too narrow, and 28 edges of absorption by as much, either way."]}, "run_times": {"this_property": ["HSE06 single point with band energies (14 atoms, 3×3×3 k-mesh, bands at 7 k-points): 24 s on 16 vCPUs (Intel Xeon).", "r²SCAN single point with independent-particle optics (14 atoms, 72 k-points, 132 bands, k·p interpolation between the k-points): 2.4 min on 4 vCPUs (Intel Xeon).", "r²SCAN single point with independent-particle optics (14 atoms, 72 k-points, 1 k-point for the optics, 49 empty bands): 43 s on 4 vCPUs (Intel Xeon).", "Together these used 19 vCPU-minutes."]}}